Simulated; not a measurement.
{"what": "One Ar atom of 50 eV hits amorphous SiO₂ with 1.4 free OH per nm², at 55° from the normal, as an ion from a plasma would", "aimed_at": "point 2 of an evenly scattered sequence, travelling at 36° from the x axis", "series": "Other records change one of the energy, the projectile, the angle, the aim and the surface.", "method": "Born–Oppenheimer dynamics on r²SCAN forces from plane-wave PAW DFT in VASP, at a cutoff of 400 eV, with the PAW files O_GW_new, Si_GW, H_GW and Ar_GW, the Γ point, Gaussian smearing of 0.08 eV and no dipole correction. Our script moved the atoms by velocity Verlet, with a varying time step. The slab was relaxed in r²SCAN, to forces of 0.12 eV/Å, and starts at rest, with no thermal or zero-point motion. The Ar arrives as a neutral atom with 50 eV far from the surface, and stands for an ion that has been neutralised on its way in. The atoms at the slab's back are on weak springs, with friction and a mass of at least 16 daltons, so that they take up the shock as a deep solid would. Atoms over 6.8 Å to the side of the first contact have a weaker friction, which takes up what would have spread sideways, unless the projectile has touched them or they're off their sites. Spin-polarised states are tried as atoms come loose. They're also tried every 70 steps while a bond is broken. Up to 32 more trials come every four steps while a recoil of B, C, N, O, S, Se, Mo or W that has been torn from its bonds has no moment, or has come back with a high spin (when a lower one is tried), and up to 20 of them every ten steps while a bond is broken and there's no spin. A torn recoil counts as loose. If a trial's state is lower, and the atom or group that gains the moment is loose, that gets the difference back as motion, having been pulled back by too high a state. Otherwise the difference is lost. Whatever comes clear of the slab is taken out of the cell, and its energy is corrected for the rest of its way by calculating it and the slab apart. The run ends 60 fs after the last atom had 1 eV or was on its way out, or at a limit of time or steps. It goes on for up to 510 fs after the hardest collision while a halogen, or a projectile heavier than He, is driven in and most of the energy is potential, since it may then rebound. If a bond has changed, an atom other than H is over 2 Å from its place, or the slab has gained or lost an atom, it's then relaxed with its back held, which is a sudden quench. But this flight was stopped early, at 216 fs, and wasn't relaxed, so its greatest and closest values are those up to then. Any fall to another spin state that VASP made by itself, between trials, counts in the total's error.", "surface": "The slab was cut from a glass that the learned potential PET-MAD-S 1.6 quenched from the melt, and that r²SCAN+rVV10 relaxed to zero stress. Its lower part is held, and the cut bonds there are capped with H or OH. That potential chose which silanols to condense, and annealed the top, and r²SCAN+rVV10 then chose among several forms. This is one patch of 1.5 nm² of one glass, whose sites differ from each other and from other patches'. It has strained small rings, and hollows about 5 Å deep. Its two silanols are a vicinal pair, with no hydrogen bond. One top Si is strongly flattened, and may be unusually reactive. For this impact it was repeated sideways, to 2 times the area. The cell is Si₅₈O₁₁₆H₁₆, over 290 Å², and 10.0 Å thick. Here only 38 atoms count as its back, and the rest are free.", "known_errors": "This is one trajectory, and no yield or mean. The first collision changes smoothly with the aim and the energy, but what leaves and what damage stays can change wholly with a shift of a few tenths of an Å, as a real surface's vibrations would bring. The surface is undamaged, where one under a plasma is soon disordered. The electrons stay in their ground state, so an ion's neutralisation energy and any heating of the electrons are left out. Along the part of its path that lies no more than 1 Å outside the slab, Lindhard and Scharff's formula puts the projectile's loss to them at 2.9 eV (6% of its energy), which is only a rough guide for so slow an atom, and ignores the slab's gap, which should lessen it. The usual cells' sizes and frictions were tested with the learned potential NEP89 and a ZBL repulsion, on 780 impacts of Ar at 25 to 75 eV on 13 surfaces, against cells of about 800 to 1,500 atoms, which for the amorphous ones were wider but no deeper. The projectile's fate was the same in 97%, and the energy that it kept differed by a mean 0.4% of the impact's. Where either cell lost an atom off its top, both lost as many in about 70%. The counts of broken bonds differed by 28% of their mean. This sort of impact hasn't been checked against measurements.", "doubts": ["Some of these results are doubtful; see the notes after them."], "depths": "Depths count down from the host's top, which is the highest atom of its own elements in the slab at rest, outside any loose molecule, and are negative above that. Bonds are judged by distance.", "first_atoms_near_the_line_of_flight_in_r²SCAN": [{"atom": "O", "depth_Å": 0.64, "off_the_line_by_Å": 0.87, "bonded_to": "2 Si", "its_shortest_bond_Å": 1.64, "Bader_charge_e": -1.59}, {"atom": "Si", "depth_Å": 1.21, "off_the_line_by_Å": 1.85, "bonded_to": "4 O", "its_shortest_bond_Å": 1.63, "Bader_charge_e": 3.21}, {"atom": "Si", "depth_Å": 1.16, "off_the_line_by_Å": 0.82, "bonded_to": "4 O", "its_shortest_bond_Å": 1.62, "Bader_charge_e": 3.22}, {"atom": "O", "depth_Å": 2.79, "off_the_line_by_Å": 0.76, "bonded_to": "2 Si", "its_shortest_bond_Å": 1.62, "Bader_charge_e": -1.61}], "the_hardest_collision": {"about": "The step with the greatest force on the projectile, before anything had left. Its potential energy counts from the slab at rest and the projectile far away, and is a single point in each method on r²SCAN's structures.", "fs": 24.6, "depth_Å": 0.49, "nearest_atom": "O", "distance_Å": 1.57, "r²SCAN_force_eV_per_Å": 30.5, "the_projectile's_kinetic_energy_eV": 33.42, "potential_energy_eV": {"r²SCAN": 11.86, "r²SCAN+rVV10": 11.73, "PBEsol": 11.22, "RPBE": 12.32}, "the_methods'_spread": "1.10 eV, which is 2% of the impact's energy", "potential_energy_in_tests_eV": {"r²SCAN with a cutoff of 600 eV": 11.8}}, "starting_structure": {"about": "36 atoms at and beneath the first contact, relaxed in r²SCAN. All places are in Cartesian Å, with x and y from the aim, and z from the host's top. The line of flight crosses x = y = 0 at z = 2.08.", "cell": [[11.864, 12.041, 0.0], [-12.232, 12.041, 0.0], [0.0, 0.0, 24.0]], "r²SCAN_gap_on_these_k-points_eV": 5.86, "atoms": ["O 3.67 4.71 -0.36", "H 3.73 5.67 -0.50", "O 4.27 2.22 -0.64", "O 5.26 -0.17 -0.69", "O 6.24 4.18 -0.81", "O 2.66 -0.33 -0.99", "O 1.50 -2.84 -1.08", "Si 4.69 3.74 -1.16", "Si 3.96 0.72 -1.21", "O 4.28 -2.23 -1.65", "Si 5.74 -1.40 -1.69", "Si 2.66 -1.83 -1.71", "O -0.57 -2.38 -2.62", "O 6.59 -0.41 -2.70", "O 3.73 1.03 -2.79", "O 4.52 3.90 -2.79", "O 2.31 -1.98 -3.35", "O -1.81 2.73 -3.39", "O 2.72 5.71 -3.41", "O -1.52 0.01 -3.60", "Si -1.56 -1.63 -3.69", "Si 4.11 5.01 -3.90", "Si 1.35 6.36 -3.97", "O 4.50 -1.05 -4.20", "Si -2.21 1.37 -4.22", "Si 4.16 0.54 -4.25", "Si 3.54 -2.34 -4.36", "O 0.32 5.17 -4.38", "O 5.60 1.23 -4.55", "O 2.98 0.69 -5.32", "O 3.92 4.45 -5.41", "O -1.76 1.60 -5.77", "O 0.82 1.86 -6.02", "O 0.84 -0.74 -6.30", "Si 1.76 0.59 -6.37", "Si -0.59 2.34 -6.65"]}, "notes_on_the_results": {"doubts": ["The run reached its limit of computing time at 216 fs, while an atom was still fast or loose or might rebound, so more might yet have happened.", "The projectile was still inside the slab, and might yet have gone deeper."]}, "run_times": ["r²SCAN relaxation in VASP, 2 runs (190 atoms): 3,736 to 6,048 s each on 32 vCPUs (Intel Xeon).", "single points of a free atom or molecule in VASP, in several spin states (r²SCAN), 2 runs (1 atoms): 32 to 34 s each on 16 vCPUs (AMD EPYC, Intel Xeon).", "a leg of a r²SCAN trajectory in VASP, 14 runs (191 atoms): 7,429 to 15,994 s each on 32 vCPUs (AMD EPYC, Intel Xeon).", "single points in VASP (r²SCAN, r²SCAN+rVV10, PBEsol, RPBE), 2 runs (190 to 191 atoms): 469 to 674 s each on 32 vCPUs (AMD EPYC).", "single points of a free atom or molecule in VASP, in several spin states (r²SCAN, r²SCAN+rVV10, PBEsol, RPBE) (1 atoms): 54 s on 16 vCPUs (AMD EPYC).", "r²SCAN single point in VASP, with Bader's charges by critic2 (190 atoms): 335 s on 32 vCPUs (AMD EPYC).", "single point in VASP (r²SCAN), 2 runs (190 to 191 atoms): 471 to 813 s each on 32 vCPUs (AMD EPYC, Intel Xeon)."]}